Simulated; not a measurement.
{"formula": "La2NiB10", "space_group": "Pbam", "property": "Bader charges", "method": {"name": "r²SCAN, with Bader's analysis of the density", "program": "our DFT code", "known_error": "In our tests on over 100 crystals, our DFT code's and VASP's mean charges of an element differed by 0.01 e in the median, and by about 0.3 e at most, in perchlorates, where our DFT code's match a calculation with all the electrons."}, "notes": ["A Bader charge is not an oxidation state: in a salt it's usually smaller, and in an alloy it also counts how the atoms share the space.", "Our own script averages the atoms' charges, and gives any maximum of the density on a bond between two like atoms of a non-metal or metalloid to those atoms.", "Electrons between the atoms, as in an electride, count as an atom's unless the density has a maximum there."], "values": {"mean_charges_e": {"La": 1.72, "Ni": 0.02, "B": -0.35}, "mean_basin_volumes_Å3": {"La": 18.6, "Ni": 11.3, "B": 8.7}}, "structure": {"cell": {"a": 5.679, "b": 11.301, "c": 4.225}, "sites": [["La", "4g", 0.1903, 0.3633, 0], ["Ni", "2b", 0, 0, 0.5], ["B", "4h", 0.0349, 0.1873, 0.5], ["B", "4h", 0.1269, 0.5417, 0.5], ["B", "4h", 0.1571, 0.6973, 0.5], ["B", "8i", 0.2008, 0.1136, 0.2012]], "relaxed_in": "r²SCAN", "starting_structure": "a calculated one from the Alexandria database"}, "ground_state": {"method": "r²SCAN", "program": "our DFT code", "energy_above_hull_meV_per_atom": 0, "magnetic_order": "none"}, "run_times": {"this_property": ["Our DFT code, r²SCAN single point with Bader charges (26 atoms, 324 k-points): 23 s on 16 vCPUs (AMD EPYC)."]}}